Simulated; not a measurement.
{"formula": "Y3IrPtAgIn3", "space_group": "P-6", "property": "orbital make-up of the electronic states", "method": {"name": "r²SCAN, with Löwdin's projections of the states", "program": "our DFT code", "known_error": "In our tests on 61 crystals, our DFT code and VASP agreed within 0.05 eV on a centre and 1 point on a share nine times in ten, but another choice of orbitals often changes a share by 10 to 60% of itself, and typically moves a centre by 0.1 eV, or by 0.3 for an early metal's d and 0.7 for a metal's p."}, "notes": ["Our DFT code projects the states on free atoms' orbitals, made orthogonal by Löwdin's method, and our own script averages over energy, so counts and shares are approximate.", "A shell's centre is the mean energy of the middle 80% of its filled states, over all its element's atoms, and its marks are the means around their 10% and 90% points. Its count includes its share of the bonds, so a formally empty shell has one too.", "Energies are from the Fermi level, and states are counted down to −12 eV, or −17 for Y 4d, In 5s and In 5p. A shell may have gaps between its marks, so its centre is a mean and needn't be a level. Weight in a distant band can pull a mark far out, and the centre too.", "Densities of states are of both spins, and are converged to about 5%, except beside narrow peaks and in dips. Those at the Fermi level are averaged over about 0.1 eV, so beside a steep edge they take in its tail.", "The rest of the states lies in shells that aren't named, such as most elements' outer s, or in no orbital, as between the atoms. Most metals' empty p shells aren't projected on, so their neighbours' counts and shares take in part of that weight.", "The d shell of Y is wide enough to take in part of the neighbours' states, so its weight in the filled states and at the Fermi level can be too high.", "These states are calculated without spin–orbit coupling, which would split In 5p, Ir 5d and Pt 5d."], "structure": {"cell": {"a": 7.739, "c": 3.801}, "sites": [["Y", "3j", 0.0733, 0.3238, 0], ["Ir", "1b", 0, 0, 0.5], ["Pt", "1d", "1/3", "2/3", 0.5], ["Ag", "1e", "2/3", "1/3", 0], ["In", "3k", 0.3987, 0.3331, 0.5]], "relaxed_in": "r²SCAN", "starting_structure": "a calculated one from the Open Quantum Materials Database"}, "values": {"filled_shells": {"Y 4d": {"electrons_per_atom": 2.0, "centre_eV": -2.41, "lower_mark_eV": -5.6, "upper_mark_eV": -0.3}, "Ir 5d": {"electrons_per_atom": 8.1, "centre_eV": -2.32, "lower_mark_eV": -3.4, "upper_mark_eV": -1.1}, "Pt 5d": {"electrons_per_atom": 9.0, "centre_eV": -3.17, "lower_mark_eV": -4.0, "upper_mark_eV": -2.0}, "Ag 4d": {"electrons_per_atom": 9.7, "centre_eV": -5.58, "lower_mark_eV": -6.4, "upper_mark_eV": -4.8}, "In 5s": {"electrons_per_atom": 1.2, "centre_eV": -5.94, "lower_mark_eV": -7.8, "upper_mark_eV": -1.9}, "In 5p": {"electrons_per_atom": 2.3, "centre_eV": -2.56, "lower_mark_eV": -5.9, "upper_mark_eV": -0.3}}, "states_at_the_fermi_level_per_eV_per_atom": 0.62, "mean_states_per_eV_per_atom_in_ranges_from_the_fermi_level": {"−1.5 to 0 eV": 0.54, "−0.3 to 0 eV": 0.6, "0 to 0.3 eV": 0.49, "0 to 1.5 eV": 0.37}, "shares_at_the_fermi_level_percent": {"Y 4d": 44, "In 5p": 33, "Ir 5d": 7, "Pt 5d": 3, "In 5s": 2, "Ag 4d": 1, "the rest": 10}, "states_at_the_fermi_level_per_eV_per_atom_of_its_element": {"Y 4d": 0.81, "Ir 5d": 0.41, "Pt 5d": 0.18, "Ag 4d": 0.05, "In 5s": 0.032, "In 5p": 0.61}}, "ground_state": {"method": "r²SCAN", "program": "our DFT code", "energy_above_hull_meV_per_atom": 0, "magnetic_order": "none"}, "notes_on_the_results": {"notes": ["Within 1.5 eV of the Fermi level the density of states, per eV and atom and averaged over about 0.1 eV, is highest (0.69) at −0.60 eV. It stays above half of that from −1.63 to +0.38 eV, which reaches beyond those 1.5 eV. Within 1.5 eV of the Fermi level it is lowest (0.24) at +0.95 eV."]}, "run_times": {"this_property": ["Our DFT code, r²SCAN single point with density of states (9 atoms, 324 k-points, 1,700-point k-mesh for the density of states): 31 s on 16 vCPUs (AMD EPYC)."]}}